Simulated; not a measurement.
{"formula": "BaPd2In4", "space_group": "Pnma", "property": "orbital make-up of the electronic states", "method": {"name": "r²SCAN, with Löwdin's projections of the states", "program": "our DFT code", "known_error": "In our tests on 61 crystals, our DFT code and VASP agreed within 0.05 eV on a centre and 1 point on a share nine times in ten, but another choice of orbitals often changes a share by 10 to 60% of itself, and typically moves a centre by 0.1 eV, or by 0.3 for an early metal's d and 0.7 for a metal's p."}, "notes": ["Our DFT code projects the states on free atoms' orbitals, made orthogonal by Löwdin's method, and our own script averages over energy, so counts and shares are approximate.", "A shell's centre is the mean energy of the middle 80% of its filled states, over all its element's atoms, and its marks are the means around their 10% and 90% points. Its count includes its share of the bonds, so a formally empty shell has one too.", "Energies are from the Fermi level, and states are counted down to −12 eV, or −17 for Ba 5p, In 5s and In 5p. A shell may have gaps between its marks, so its centre is a mean and needn't be a level. Weight in a distant band can pull a mark far out, and the centre too.", "Densities of states are of both spins, and are converged to about 5%, except beside narrow peaks and in dips. Those at the Fermi level are averaged over about 0.1 eV, so beside a steep edge they take in its tail.", "The rest of the states lies in shells that aren't named, such as most elements' outer s, or in no orbital, as between the atoms. Most metals' empty p shells aren't projected on, so their neighbours' counts and shares take in part of that weight.", "The empty d shell of Ba is projected on for the shares, and not for the counts.", "The d shell of Ba is wide enough to take in part of the neighbours' states, so its weight at the Fermi level can be too high.", "These states are calculated without spin–orbit coupling, which would split Ba 5p and In 5p."], "values": {"filled_shells": {"Ba 5p": {"electrons_per_atom": 5.9, "centre_eV": -13.76, "lower_mark_eV": -13.9, "upper_mark_eV": -13.4}, "Pd 4d": {"electrons_per_atom": 9.4, "centre_eV": -3.08, "lower_mark_eV": -4.3, "upper_mark_eV": -2.0}, "In 5s": {"electrons_per_atom": 1.2, "centre_eV": -5.45, "lower_mark_eV": -8.3, "upper_mark_eV": -1.4}, "In 5p": {"electrons_per_atom": 2.1, "centre_eV": -2.87, "lower_mark_eV": -7.3, "upper_mark_eV": -0.4}}, "states_at_the_fermi_level_per_eV_per_atom": 0.36, "mean_states_per_eV_per_atom_in_ranges_from_the_fermi_level": {"−1.5 to 0 eV": 0.47, "−0.3 to 0 eV": 0.43, "0 to 0.3 eV": 0.38, "0 to 1.5 eV": 0.34}, "shares_at_the_fermi_level_percent": {"In 5p": 56, "Ba 5d": 17, "Pd 4d": 13, "In 5s": 7, "the rest": 6}, "states_at_the_fermi_level_per_eV_per_atom_of_its_element": {"Ba 5d": 0.43, "Pd 4d": 0.16, "In 5s": 0.046, "In 5p": 0.35}}, "structure": {"cell": {"a": 18.951, "b": 4.557, "c": 7.958}, "sites": [["Ba", "4c", 0.1178, 0.25, 0.0223], ["Pd", "4c", 0.2359, 0.25, 0.5464], ["Pd", "4c", 0.4616, 0.25, 0.8493], ["In", "4c", 0.095, 0.25, 0.5016], ["In", "4c", 0.2975, 0.25, 0.2334], ["In", "4c", 0.3111, 0.25, 0.8457], ["In", "4c", 0.4612, 0.25, 0.2268]], "relaxed_in": "r²SCAN", "starting_structure": "a calculated one from the Alexandria database"}, "ground_state": {"method": "r²SCAN", "program": "our DFT code", "energy_above_hull_meV_per_atom": 2, "magnetic_order": "none"}, "notes_on_the_results": {"notes": ["Within 1.5 eV of the Fermi level the density of states, per eV and atom and averaged over about 0.1 eV, is highest (0.56) at −0.90 eV. Within 1.5 eV of the Fermi level it is lowest (0.19) at the upper end of that range."]}, "run_times": {"this_property": ["Our DFT code, r²SCAN single point with density of states, 2 runs (28 atoms, 120 k-points, 540-point k-mesh for the density of states): 5.5 to 6.4 min each on 16 vCPUs (Intel Xeon).", "Of these, the runs added for the analysis of the shells (methods run: r²SCAN) used 87 vCPU-minutes.", "Of these, the runs added for the analysis of the Fermi level (methods run: r²SCAN) used 1.7 vCPU-hours.", "A calculation may also rest on runs that weren't added for it."]}}